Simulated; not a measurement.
{"formula": "Ba3As", "space_group": "R-3m", "property": "electric field gradients and quadrupole couplings", "method": {"name": "r²SCAN+rVV10", "program": "dft", "known_error": "In our tests on 74 crystals, none a known magnet or with a U, 83 quadrupole couplings lay typically 10% from the measured ones, but small ones can be far off, and in four salts with nearly degenerate d orbitals Fe's Mössbauer splittings were mostly 1.6 to 3 times too large."}, "notes": ["The gradients are for atoms at rest. Vzz is the tensor's principal value of largest size. A coupling is the size of eQVzz/h, for the isotope's tabulated quadrupole moment Q (Stone, IAEA, INDC(NDS)-0833, 2021). A site's number counts its element's sites in the structure's order."], "caution": "Some of these results are doubtful; see the notes after them.", "values": {"sites": {"Ba1": {"Vzz_1e21_V_per_m2": null}, "Ba2": {"Vzz_1e21_V_per_m2": null}, "As": {"Vzz_1e21_V_per_m2": 3.05, "asymmetry": 0.0, "Vzz_axis": "along c", "isotope": "75As", "quadrupole_coupling_size_MHz": 22.9, "highest_NQR_line_MHz": 11.5}}}, "structure": {"cell": {"a": 4.695, "c": 35.236}, "sites": [["Ba", "3a", 0, 0, 0], ["Ba", "6c", 0, 0, 0.2163], ["As", "3b", 0, 0, 0.5]], "relaxed_in": "r²SCAN+rVV10", "starting_structure": "a calculated one from the Alexandria database"}, "ground_state": {"method": "r²SCAN+rVV10", "program": "dft", "energy_above_hull_meV_per_atom": 70, "magnetic_order": "antiferromagnetic", "kind_of_order_is_decided_in_this_method": false}, "notes_on_the_results": {"notes": ["In 10²¹ V/m², Vzz comes out as −0.01 (asymmetry 0.00) at Ba1 and −0.81 (asymmetry 0.00) at Ba2. That isn't given as a value, since it changes much with the k-points.", "At As, a coarser mesh of k-points changes the gradient by 9%.", "By Löwdin's projections, As's p orbital along the axis of Vzz holds 1.35 electrons, and the two across it 1.35 each on average. These counts move charge from anions to cations, so they compare only between sites with like neighbours, and to about 0.03 electron. In our tests an imbalance of under 0.2 electron followed the gradient poorly.", "The gradients are those of the magnetic state, whose order, uneven filling of the orbitals or slight distortion can give a site a gradient or an asymmetry that the structure's symmetry forbids. Where it makes a site's atoms differ, the largest is given. Vzz runs from +2.73 to +3.05 at As and from −0.81 to −0.11 at Ba2. An NQR line leaves out the hyperfine field of that order, which would split it.", "The remaining notes are on the crystal's structure and ground state.", "The magnetic order is undecided, since the lowest states are too close to rank with confidence. DFT often gives a metal weak moments that the real one lacks, so this one's may not be real.", "In its magnetic order, a distortion shifts atoms by up to 0.04 Å, which is averaged out in the structure that is given.", "The ground state's bands, in r²SCAN+rVV10, touch or overlap only slightly, and that functional can close a real gap."]}, "run_times": {"this_property": ["r²SCAN+rVV10 single point with electric field gradients, 2 runs (16 atoms, spin-polarised): 8.4 min (121 k-points) and 13 min (256 k-points) on 16 vCPUs (AMD EPYC).", "r²SCAN+rVV10 single point (16 atoms, 400 k-points, spin-polarised): 4.4 min on 16 vCPUs (AMD EPYC).", "Together these used 6.9 vCPU-hours."]}}